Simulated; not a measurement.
{"property": "how strain changes a hop's barrier", "host": "θ-Al2O3", "formula": "Al2O3", "defect": "an interstitial Co", "symbol": "Co_i", "method": "Plane-wave PAW DFT, in a supercell of 190 sites with one k-point away from Γ, Gaussian smearing of 0.01 eV and no symmetry, at 0 K and without vibrations, dispersion or spin–orbit coupling. The starts are the lowest form and the highest saddle of the lowest path for long-range travel that a search with elastic bands had found in r²SCAN, without strain and with an older build. r²SCAN relaxed the atoms to 0.005 eV/Å without strain, and to 0.01 at each strain of the series. The saddle, to twice those forces, came from a minimum-mode search that tested its curvature and order once but not its ends, and was mostly followed by relaxations across that mode and our own Newton steps along it. HSE06 and PBEsol each moved the atoms again, without strain. Each method has its own lattice and elastic constants, and its cutoff's middle is 570 eV in r²SCAN, 510 eV in HSE06 and 510 eV in PBEsol. Each relaxed cell was searched for lower electronic states, with an open shell's net spin held. A strained one starts from the unstrained structure and magnetic order, so another form may come lower under strain. Dipoles come from the stress less the perfect supercell's, averaged over the defect's own symmetry.", "known_error": "This kind missed its check against measurements. The main methods missed five measured migration volumes, all small, by 93% of their mean size on average. Only one was in a host with a gap, germanium, where r²SCAN has the right sign but over twice the size. No saddle's anisotropy was checked. A migration volume can depend on the supercell's size, mostly in oxides and Ge. In r²SCAN a larger supercell changed 13 of 77 migration volumes by over 10% and 0.5 Å³, with a median of 19% among those. Ten of them were among the 32 in oxides, and two among the five in Ge.", "definitions": "Strain and stress are positive in tension. The conventional cell's a lies along x and its b in the plane of x and y, and tensors are listed as xx, yy, zz, yz, xz and xy. The elastic dipole is minus the formation energy's slope in the strain, with the atoms' chemical potentials fixed. The relaxation volume is that energy's slope in the pressure, where 1 Å³ is 6.24 meV/GPa. It's the crystal's change of volume at a fixed number of sites. An atom's listed neighbours are only its nearest, and may leave out bonds that are over about a tenth longer. The barrier is the saddle's energy over the lowest form's, which needn't lie beside it, and leaves out the defect's formation. The migration dipole is the saddle's less the mean over the lowest form's orientations, and a positive migration volume means that pressure raises the barrier. Under biaxial strain the crystal is a film on the named plane with a free face, and under uniaxial stress a bar along the named direction with free sides, both by linear elasticity.", "notes": ["Another saddle on the path lay within 0.15 eV of this one, and could become the highest under strain.", "This charge needn't be the stable one at a given Fermi level.", "Without strain, one such path runs only along one line, or any equivalent one, and the search found none as low that spreads further.", "All the methods share a supercell and k-point that needn't have the host's symmetry. Where an unpaired electron has nearly equal orbitals to choose from, that can pick one or turn the dipole."], "host_crystal": {"space_group": "C2/m", "a_b_c_Å": {"r²SCAN": [11.809, 2.91, 5.621], "HSE06": [11.802, 2.908, 5.615], "PBEsol": [11.814, 2.919, 5.635]}, "β_in_r²SCAN_degrees": 104.1, "volume_per_atom_Å3": {"r²SCAN": 9.37, "HSE06": 9.35, "PBEsol": 9.42}, "bulk_modulus_GPa": {"r²SCAN": 203, "HSE06": 203, "PBEsol": 190}, "elastic_constants_in_r²SCAN_GPa": {"C11": 298, "C12": 123, "C13": 147, "C15": -30, "C22": 428, "C23": 71, "C25": 16, "C33": 444, "C35": 17, "C44": 83, "C46": 23, "C55": 113, "C66": 133}, "band_gap_eV": {"r²SCAN": 5.57, "HSE06": 6.6, "PBEsol": 4.55}, "gap_under_pressure_meV_per_GPa": {"r²SCAN": 44.9, "HSE06": 45.4, "PBEsol": 44.9}}, "lowest_form": {"charge": 0, "net_spin_μB": 1, "structure_in_r²SCAN": {"point_group_within_0.04_Å": "1", "in_words": "One Co lies between the sites, with 2 O at 1.83 to 1.88 Å, 1 O at 2.17 Å, 3 Al at 2.23 to 2.32 Å and 1 Al at 2.59 Å. The host's other largest moves are O by 0.34 Å. The largest moments, in μB, are 1.02 on Co.", "nearest_atoms_Å": ["Co 0.00 0.00 0.00", "O 1.35 1.15 -0.46", "O -1.64 -0.45 0.80", "O 1.08 -1.82 -0.45", "Al -1.94 -0.39 -1.03", "Al 1.45 1.04 1.40", "Al 1.51 -0.40 -1.71", "Al 1.40 -1.75 1.31"]}, "Bader_charges_and_volumes_in_r²SCAN": "Co -0.13 e and 13.0 Å³; the perfect host's Al +2.59 e and 3.3 Å³; the perfect host's O -1.73 e and 13.4 Å³", "elastic_dipole_eV": {"r²SCAN": [17.6, 7.7, 20.7, 1.2, -1.3, 3.4], "HSE06": [17.1, 7.8, 20.1, 1.5, -1.1, 3.5], "PBEsol": [15.6, 7.7, 19.2, 1.2, -0.3, 3.6]}, "relaxation_volume_Å3": {"r²SCAN": 12.1, "HSE06": 11.8, "PBEsol": 11.9}}, "saddle": {"charge": 0, "net_spin_μB": 1, "structure_in_r²SCAN": {"point_group_within_0.04_Å": "-1", "in_words": "One Co lies between the sites, with 2 O at 1.83 Å, 2 Al at 2.24 Å and 2 Al at 2.52 Å. The host's other largest moves are O by 0.33 Å and O by 0.33 Å. The largest moments, in μB, are 0.98 on Co.", "nearest_atoms_Å": ["Co 0.00 0.00 0.00", "O 1.52 -0.82 -0.61", "O -1.52 0.82 0.61", "Al 1.71 -0.74 1.25", "Al -1.71 0.73 -1.24", "Al -1.59 -0.74 1.81", "Al 1.59 0.74 -1.81"]}, "Bader_charges_and_volumes_in_r²SCAN": "Co -0.11 e and 13.0 Å³", "elastic_dipole_eV": {"r²SCAN": [16.9, 9.3, 20.2, -1.8, 0.1, -4.4], "HSE06": [16.7, 10.1, 19.5, -2.1, 0.2, -3.8], "PBEsol": [15.2, 10.9, 18.1, -2.3, 1.1, -3.5]}, "relaxation_volume_Å3": {"r²SCAN": 12.2, "HSE06": 12.2, "PBEsol": 12.4}}, "hop": {"largest_moves_between_its_ends": "Co by (0.4, 0.7, -0.4) Å", "barrier_eV": {"r²SCAN": 0.1, "HSE06": 0.03, "PBEsol": 0.07}, "migration_dipole_eV": {"r²SCAN": [-0.7, 1.6, -0.5, -1.8, 1.4, -4.4], "HSE06": [-0.4, 2.3, -0.6, -2.1, 1.3, -3.8], "PBEsol": [-0.4, 3.1, -1.0, -2.3, 1.5, -3.5]}, "migration_volume_Å3": {"r²SCAN": 0.1, "HSE06": 0.3, "PBEsol": 0.5}, "slopes_of_the_barrier": {"meV_per_%_of_biaxial_strain": {"(0 0 1)": {"r²SCAN": -15, "HSE06": -24, "PBEsol": -37}}, "meV_per_%_of_strain_under_uniaxial_stress": {"[1 0 0]": {"r²SCAN": 4, "HSE06": 4, "PBEsol": 3}}}, "classical_rates_with_an_assumed_prefactor_of_1e13_per_s": {"at_400_°C": "A method's barrier is under 3 kT, so such a rate doesn't apply."}}, "agreement_of_the_methods": "Each of the defect's volumes and slopes has 3 methods. Of the 4 that aren't close to zero, they agree on every sign, and their range is a median 31% of the largest size.", "series_in_r²SCAN": {"hydrostatic_pressure": {"volume_change_%": [-1.5, 0.0, 1.5], "pressure_GPa": [3.14, 0.0, -2.97], "lowest_form": {"change_in_formation_energy_meV": [236, 0, -225], "mean_distance_from_Co_to_its_2_nearest_O_Å": [1.85, 1.856, 1.862]}, "saddle": {"change_in_formation_energy_meV": [237, 0, -228], "mean_distance_from_Co_to_its_2_nearest_O_Å": [1.823, 1.828, 1.832]}, "barrier_eV": [0.1, 0.099, 0.096]}, "biaxial_strain_on_(0 0 1)": {"strain_%": [-2.0, -1.0, 0.0, 1.0, 2.0], "stress_GPa": [-8.51, -4.3, 0.0, 4.27, 8.45], "volume_change_per_unit_strain": 1.5, "lowest_form": {"change_in_formation_energy_meV": [338, 157, 0, -140, -272], "mean_distance_from_Co_to_its_2_nearest_O_Å": [1.841, 1.849, 1.856, 1.864, 1.87]}, "saddle": {"change_in_formation_energy_meV": [356, 168, 0, -159, -310], "mean_distance_from_Co_to_its_2_nearest_O_Å": [1.819, 1.825, 1.828, 1.826, 1.827]}, "barrier_eV": [0.116, 0.11, 0.099, 0.081, 0.061]}, "uniaxial_stress_along_[1 0 0]": {"strain_%": [-1.0, 0.0, 1.0], "stress_GPa": [-2.09, 0.0, 2.14], "volume_change_per_unit_strain": 0.45, "lowest_form": {"change_in_formation_energy_meV": [92, 0, -87], "mean_distance_from_Co_to_its_2_nearest_O_Å": [1.851, 1.856, 1.863]}, "saddle": {"change_in_formation_energy_meV": [88, 0, -82], "mean_distance_from_Co_to_its_2_nearest_O_Å": [1.824, 1.828, 1.831]}, "barrier_eV": [0.096, 0.099, 0.105]}}, "run_times": ["r²SCAN relaxation and search for lower states of the perfect supercell, in the DFT code (190 atoms): 121 s on 8 vCPUs (AMD EPYC).", "r²SCAN relaxation and search for lower states, in the DFT code (191 atoms): 362 s on 8 vCPUs (AMD EPYC 9755).", "r²SCAN relaxations and searches for lower states under strain of the perfect supercell, in the DFT code, 3 runs (190 atoms): 175 to 450 s each on 8 vCPUs (AMD EPYC).", "r²SCAN relaxations and searches for lower states under strain, in the DFT code (191 atoms): 3,393 s on 8 vCPUs (AMD EPYC 9755).", "r²SCAN saddle search and search for lower states, in the DFT code (191 atoms): 3,384 s on 8 vCPUs (AMD EPYC 9755).", "r²SCAN saddle searches and searches for lower states under strain, in the DFT code (191 atoms): 3,186 s on 8 vCPUs (AMD EPYC 9755).", "HSE06 relaxation and search for lower states of the perfect supercell, in the DFT code (190 atoms): 25 s on one H200.", "HSE06 relaxation and search for lower states, in the DFT code (191 atoms): 38 s on one H100.", "HSE06 saddle search and search for lower states, in the DFT code (191 atoms): 41 s on one H100.", "PBEsol relaxation and search for lower states of the perfect supercell, in the DFT code (190 atoms): 55 s on 8 vCPUs (AMD EPYC).", "PBEsol relaxation and search for lower states, in the DFT code (191 atoms): 234 s on 8 vCPUs (AMD EPYC 9755).", "PBEsol saddle search and search for lower states, in the DFT code (191 atoms): 218 s on 8 vCPUs (AMD EPYC 9755)."]}